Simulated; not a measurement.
{"property": "energy of a planar fault", "host": "GaN", "host_structure": "zinc-blende", "fault": "intrinsic stacking fault on (1 1 1)", "series": ["The intrinsic stacking fault on (1 1 1) in zinc-blende crystals", "Planar faults in zinc-blende GaN"], "definition": "The energy is the excess over the perfect crystal, for each unit of the fault's area. A negative energy means that the faulted crystal lies below the perfect one.", "method": "r²SCAN, with plane waves and PAW, in a periodic cell of 34 atoms with no vacuum, and one fault in its 44 Å. The stacking defines the structure, so none was searched for. The atoms and the cell relaxed along the normal, keeping the threefold symmetry. The plane waves faded out smoothly about a cutoff of 510 eV, with Gaussian smearing of 0.01 eV, and energies are taken to zero width. It was relaxed on 9×9×1 k-points, and its energy is on 14×14×1. The DFT code's search for lower electronic states ran on each final structure, and included magnetic ones. HSE06, PBEsol and LDA repeated it as single points on r²SCAN's structures, at 480, 480 and 480 eV. The structures were scaled by 1.000 for PBEsol and 0.991 for LDA, which brings the pure host to that functional's own volume. HSE06 took the coarser mesh, and its energies add r²SCAN's change from that to the finer one. TASK gave band edges alone. There is no spin–orbit coupling, and no vibration or temperature. Neighbours are listed out to 2.38 Å, or to 1.22 times the nearest one's distance if that is more.", "known_errors": "Against measured intrinsic, I2 and single Shockley faults in 20 semiconductors, the median error was 10% (6 mJ/m²) in r²SCAN, 11% in HSE06, 18% in PBEsol and 29% in LDA. r²SCAN missed by a factor of 1.7 to 4.6 in ZnO, where it was low, and in GaN, InN, BeO, ZnS and ZnSe, where it was high. Other stackings' energies weren't checked. Cells half as long again moved 14 faults' energies by 1.2 mJ/m² (0.5%) on average, and at most by 9 (2.5%).", "fault_energy_mJ_per_m2": {"r2SCAN": -52.0, "HSE06": -69.2, "PBEsol": -44.5, "LDA": -42.8}, "agreement": "The methods agree on the sign. They span 26.4, or 51% of their mean size.", "beyond_DFT": {"about": "The random-phase approximation on r²SCAN's orbitals, in the DFT code, for unrelaxed and evenly spaced layers in a cell of 16 atoms, on 11×11×2 k-points, at 570 eV with screening to 300. The estimate adds its difference from r²SCAN there to r²SCAN's relaxed energy. On 19 measured faults such estimates had a median error of 16% (4 mJ/m²), against about 10% for r²SCAN.", "in_that_cell_mJ_per_m2": {"r2SCAN": -52.0, "RPA": -64.4}, "RPA_estimate_mJ_per_m2": -64.4}, "band_edges": {"about": "These are one-electron levels of the repeated cell, with no exciton. Each shift is from the perfect crystal's edge, aligned by the atoms' potentials midway between faults, and a narrowing over the gap means that the bands overlap. r²SCAN looked for the edges at the crystal's valleys and along lines of the plane's zone, and the other functionals took its best k-points, which are in the cell's first two reciprocal vectors. A share is a level's within 4 Å of a fault's middle, where 18% of the atoms lie. A level that the fault binds weakly or repels depends on the faults' spacing, and on the field that their steps of potential leave between them. A shift away from the gap comes from the repetition, and a lone fault has none. Against 12 measured falls of an exciton's energy at stacking faults, HSE06's narrowing had a median error of 23% (0.03 eV). It was within 15% for six of seven faults in 4H-SiC and 78% too large for the (4,1) fault, and 31 to 52% too small in GaN, ZnO and GaAs. Other boundaries' levels weren't checked. Cells half as long again moved five narrowings by 0.02 eV (14%) on average, and more than doubled 3C-SiC's, which is polar.", "HSE06": {"perfect_gap_eV": 3.017, "narrowing_eV": 0.017, "last_filled_level": {"shift_eV": 0.031, "share_near_a_fault": 0.2, "k_in_the_plane": [0.0, 0.0]}, "first_empty_level": {"shift_eV": 0.014, "share_near_a_fault": 0.13, "k_in_the_plane": [0.0, 0.0]}}, "r2SCAN": {"perfect_gap_eV": 2.183, "narrowing_eV": 0.014, "last_filled_level": {"shift_eV": 0.028, "share_near_a_fault": 0.2, "k_in_the_plane": [0.0, 0.0]}, "first_empty_level": {"shift_eV": 0.014, "share_near_a_fault": 0.13, "k_in_the_plane": [0.0, 0.0]}}, "TASK": {"perfect_gap_eV": 2.884, "narrowing_eV": 0.021, "last_filled_level": {"shift_eV": 0.036, "share_near_a_fault": 0.2, "k_in_the_plane": [0.0, 0.0]}, "first_empty_level": {"shift_eV": 0.015, "share_near_a_fault": 0.12, "k_in_the_plane": [0.0, 0.0]}}, "agreement_on_the_narrowing": "The methods agree on the sign. They span 0.007, or 40% of their mean size."}, "rise_in_an_electron's_potential_energy_across_the_fault_towards_the_cation_face_eV": {"r2SCAN": 0.177, "HSE06": 0.191, "PBEsol": 0.164, "LDA": 0.161}, "at_the_fault_r2SCAN": {"energy_for_each_cell_of_the_plane_meV": -28.4, "area_of_that_cell_ang2": 8.76, "on_the_coarser_mesh_mJ_per_m2": -52.0, "expansion_along_the_normal_ang": -0.009, "before_relaxing_mJ_per_m2": -51.6, "layers_by_cubic_or_hexagonal_stacking": "cccccccchhccccccc", "nearest_inequivalent_atoms": [{"element": "Ga", "height_ang": -4.87, "stacking": "cubic", "neighbours_ang": "4 N at 1.948", "bader_charge_e": 1.66}, {"element": "N", "height_ang": -2.92, "stacking": "cubic", "neighbours_ang": "4 Ga at 1.948", "bader_charge_e": -1.66}, {"element": "Ga", "height_ang": -2.27, "stacking": "hexagonal", "neighbours_ang": "4 N at 1.948", "bader_charge_e": 1.66}, {"element": "N", "height_ang": -0.32, "stacking": "hexagonal", "neighbours_ang": "4 Ga at 1.947", "bader_charge_e": -1.67}, {"element": "Ga", "height_ang": 0.32, "stacking": "hexagonal", "neighbours_ang": "4 N at 1.947", "bader_charge_e": 1.67}, {"element": "N", "height_ang": 2.27, "stacking": "hexagonal", "neighbours_ang": "4 Ga at 1.947", "bader_charge_e": -1.66}, {"element": "Ga", "height_ang": 2.92, "stacking": "cubic", "neighbours_ang": "4 N at 1.948", "bader_charge_e": 1.66}, {"element": "N", "height_ang": 4.87, "stacking": "cubic", "neighbours_ang": "4 Ga at 1.948", "bader_charge_e": -1.66}]}, "perfect_crystal_r2SCAN": {"space_group": "F-43m (216)", "unstrained_cell_to_which_the_indices_refer": {"a_ang": 4.499, "b_ang": 4.499, "c_ang": 4.499, "alpha": 90.0, "beta": 90.0, "gamma": 90.0}, "bulk_modulus_at_fixed_shape_and_sites_GPa": 196, "unstrained_gap_eV": 2.18, "atoms": [{"element": "N", "neighbours_ang": "4 Ga at 1.948", "bader_charge_e": -1.66}, {"element": "Ga", "neighbours_ang": "4 N at 1.948", "bader_charge_e": 1.66}]}, "structure_r2SCAN": {"space_group": "P3m1 (156)", "cell_ang": [[3.181, 0.0, 0.0], [1.59, 2.755, 0.0], [0.0, 0.0, 44.145]], "atoms_ang": ["Ga 0.000 0.000 0.004", "N 0.000 0.000 1.952", "Ga 3.181 1.837 2.601", "N 3.181 1.837 4.549", "Ga 1.590 0.918 5.198", "N 1.590 0.918 7.147", "Ga 0.000 0.000 7.795", "N 0.000 0.000 9.744", "Ga 3.181 1.837 10.392", "N 3.181 1.837 12.341", "Ga 1.590 0.918 12.989", "N 1.590 0.918 14.938", "Ga 0.000 0.000 15.586", "N 0.000 0.000 17.535", "Ga 3.181 1.837 18.183", "N 3.181 1.837 20.132", "Ga 1.590 0.918 20.781", "N 1.590 0.918 22.728", "Ga 3.181 1.837 23.375", "N 3.181 1.837 25.322", "Ga 1.590 0.918 25.968", "N 1.590 0.918 27.917", "Ga 0.000 0.000 28.566", "N 0.000 0.000 30.515", "Ga 3.181 1.837 31.163", "N 3.181 1.837 33.112", "Ga 1.590 0.918 33.760", "N 1.590 0.918 35.709", "Ga 0.000 0.000 36.357", "N 0.000 0.000 38.306", "Ga 3.181 1.837 38.954", "N 3.181 1.837 40.903", "Ga 1.590 0.918 41.551", "N 1.590 0.918 43.500"]}, "run_times": ["r²SCAN relaxation of the perfect crystal, in the DFT code (2 atoms): 8 s on 8 vCPUs (AMD EPYC).", "r²SCAN relaxation of a fault, with single points of it and of the perfect crystal, in the DFT code (34 atoms): 112 s on 16 vCPUs (AMD EPYC).", "HSE06 single points on r²SCAN's structures, in the DFT code (34 atoms): 645 s on 16 vCPUs (AMD EPYC).", "PBEsol search for the perfect crystal's volume, in the DFT code (2 atoms): 4 s on 8 vCPUs (AMD EPYC).", "PBEsol single points on r²SCAN's structures, in the DFT code (34 atoms): 103 s on 16 vCPUs (Intel Xeon).", "LDA search for the perfect crystal's volume, in the DFT code (2 atoms): 5 s on 8 vCPUs (AMD EPYC).", "LDA single points on r²SCAN's structures, in the DFT code (34 atoms): 61 s on 16 vCPUs (AMD EPYC).", "TASK single points on r²SCAN's structures, in the DFT code (34 atoms): 114 s on 16 vCPUs (AMD EPYC).", "r²SCAN single points with the RPA's energy, on short unrelaxed cells, in the DFT code (16 atoms): 1,318 s on 32 vCPUs (Intel Xeon)."]}